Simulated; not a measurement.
{"formula": "Tl3Cr2SbSe6", "space_group": "C2/m", "property": "plasma frequency and Fermi velocity", "method": {"name": "r²SCAN+rVV10", "program": "The DFT code and BoltzTraP2 26.3.1", "known_error": "In our tests on 28 metals, its plasma frequencies missed the measured ones by 13% in the median and were mostly too high, most of all in the magnets Fe and FeSn, at 1.7 and 2.6 times the measured."}, "notes": ["BoltzTraP2 interpolated the bands from 546 irreducible k-points. The sums over the Fermi surface are at 300 K, without spin–orbit coupling. The plasma frequency is Drude's, unscreened. All electrons are taken to have one mean free path λ, which isn't calculated. Correlations that make electrons heavier are left out.", "These are the figures of the magnetic order that is given, and can change much with that order.", "The remaining notes are on the crystal's structure and ground state.", "Without a U, r²SCAN+rVV10 can turn an insulating sulfide or selenide with moments into a metal, as r²SCAN did GaV₄S₈ in our tests, though most such metals had no gap in HSE06 either.", "r²SCAN+rVV10 can give a metal moments that are too large, or that the real one lacks, and can choose the wrong order."], "caution": "Some of these results are doubtful; see the notes after them.", "values": {"plasma_frequency_eV": 0.73, "rms_fermi_velocity_1e5_m_per_s": 2.52, "resistivity_times_mean_free_path_1e-16_ohm_m2": 261, "lowest_plasma_frequency_eV": 0.51, "highest_plasma_frequency_eV": 0.94, "resistivity_times_mean_free_path_along_best_axis_1e-16_ohm_m2": 168, "resistivity_times_mean_free_path_along_worst_axis_1e-16_ohm_m2": 479, "spin_polarisation_of_current_percent": 100}, "structure": {"cell": {"a": 6.713, "b": 11.589, "c": 7.929, "beta": 106.4}, "sites": [["Tl", "2a", 0, 0, 0], ["Tl", "4g", 0, 0.344, 0], ["Cr", "4h", 0, 0.1669, 0.5], ["Sb", "2d", 0, 0.5, 0.5], ["Se", "4i", 0.2011, 0, 0.6845], ["Se", "8j", 0.244, 0.3199, 0.6913]], "relaxed_in": "r²SCAN+rVV10", "starting_structure": "a calculated one from the Alexandria database"}, "ground_state": {"method": "r²SCAN+rVV10", "program": "dft", "energy_above_hull_meV_per_atom": 20, "magnetic_order": "ferromagnetic"}, "notes_on_the_results": {"notes": ["The plasma frequency is 0.94 eV at 6° from [10−1], 0.67 at 16° from [101] and 0.51 along b, with a root mean square of 0.73.", "The resistivity times λ is 168 × 10⁻¹⁶ Ω m² at 2° from [10−1], 292 at 12° from [101] and 479 along b, with a harmonic mean of 261.", "The mean plasma frequency is 0.73 eV for the majority spin and 0.01 eV for the minority spin, which add in squares. In these sums the two spins have 0.08 and 0.00 states per eV and atom. With one relaxation time, the current's spin polarisation is 100%, in favour of the majority spin.", "In this method it has few carriers, whose number rests on a slight overlap of the bands, so these figures are only rough."]}, "run_times": {"this_property": ["r²SCAN+rVV10 single point with band energies, 5 runs (12 atoms, 384 k-points, spin-polarised): from 48 s (bands at 77 k-points) to 2.1 min (bands at 320 k-points) on 16 vCPUs (Intel Xeon), summing to 9.1 min.", "BoltzTraP2, band interpolation and Boltzmann transport, 3 runs (12 atoms, 7 bands): from 2 s (77 irreducible k-points) to 3 s (546 irreducible k-points) on 4 vCPUs (AMD EPYC), summing to 7 s.", "Together these used 2.4 vCPU-hours."]}}